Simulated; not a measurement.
{"formula": "Pd2PtSn", "space_group": "F-43m", "property": "orbital make-up of the electronic states", "method": {"name": "r²SCAN, with Löwdin's projections of the states", "program": "our DFT code", "known_error": "In our tests on 61 crystals, our DFT code and VASP agreed within 0.05 eV on a centre and 1 point on a share nine times in ten, but another choice of orbitals often changes a share by 10 to 60% of itself, and typically moves a centre by 0.1 eV, or by 0.3 for an early metal's d and 0.7 for a metal's p."}, "notes": ["Our DFT code projects the states on free atoms' orbitals, made orthogonal by Löwdin's method, and our own script averages over energy, so counts and shares are approximate.", "A shell's centre is the mean energy of the middle 80% of its filled states, over all its element's atoms, and its marks are the means around their 10% and 90% points. Its count includes its share of the bonds, so a formally empty shell has one too.", "Energies are from the Fermi level, and states are counted down to −12 eV, or −17 for Sn 5s and Sn 5p. A shell may have gaps between its marks, so its centre is a mean and needn't be a level. Weight in a distant band can pull a mark far out, and the centre too.", "Densities of states are of both spins, and are converged to about 5%, except beside narrow peaks and in dips. Those at the Fermi level are averaged over about 0.1 eV, so beside a steep edge they take in its tail.", "The rest of the states lies in shells that aren't named, such as most elements' outer s, or in no orbital, as between the atoms. Most metals' empty p shells aren't projected on, so their neighbours' counts and shares take in part of that weight.", "These states are calculated without spin–orbit coupling, which would split Pt 5d and Sn 5p."], "values": {"filled_shells": {"Pd 4d": {"electrons_per_atom": 9.4, "centre_eV": -2.77, "lower_mark_eV": -4.9, "upper_mark_eV": -1.1}, "Pt 5d": {"electrons_per_atom": 9.1, "centre_eV": -3.31, "lower_mark_eV": -5.3, "upper_mark_eV": -1.1}, "Sn 5s": {"electrons_per_atom": 1.3, "centre_eV": -8.4, "lower_mark_eV": -9.8, "upper_mark_eV": -2.6}, "Sn 5p": {"electrons_per_atom": 2.6, "centre_eV": -4.36, "lower_mark_eV": -6.3, "upper_mark_eV": -0.9}}, "states_at_the_fermi_level_per_eV_per_atom": 0.41, "mean_states_per_eV_per_atom_in_ranges_from_the_fermi_level": {"−1.5 to 0 eV": 1.18, "−0.3 to 0 eV": 0.43, "0 to 0.3 eV": 0.39, "0 to 1.5 eV": 0.35}, "shares_at_the_fermi_level_percent": {"Pd 4d": 37, "Sn 5p": 23, "Pt 5d": 21, "Sn 5s": 4, "the rest": 14}, "states_at_the_fermi_level_per_eV_per_atom_of_its_element": {"Pd 4d": 0.3, "Pt 5d": 0.34, "Sn 5s": 0.063, "Sn 5p": 0.38}}, "structure": {"cell": {"a": 6.377}, "sites": [["Pd", "4a", 0, 0, 0], ["Pd", "4c", 0.25, 0.25, 0.25], ["Pt", "4b", 0.5, 0.5, 0.5], ["Sn", "4d", 0.75, 0.75, 0.75]], "relaxed_in": "r²SCAN", "starting_structure": "a calculated one from the Alexandria database"}, "ground_state": {"method": "r²SCAN", "program": "our DFT code", "energy_above_hull_meV_per_atom": 63, "magnetic_order": "none"}, "notes_on_the_results": {"notes": ["Within 1.5 eV of the Fermi level the density of states, per eV and atom and averaged over about 0.1 eV, is highest (3.05) at −1.30 eV. It stays above half of that from −1.73 to −1.02 eV, which reaches beyond those 1.5 eV. Within 1.5 eV of the Fermi level it is lowest (0.31) at +1.40 eV.", "The remaining notes are on the crystal's structure and ground state.", "The crystal lies 63 meV per atom above another structure of this formula, one from Alexandria in space group P4/mmm."]}, "run_times": {"this_property": ["Our DFT code, r²SCAN single point with density of states (4 atoms, 10×10×10 k-mesh, 18×18×18 k-mesh for the density of states): 39 s on 4 vCPUs (Intel Xeon)."]}}